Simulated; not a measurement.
{"formula": "Sr6CrN5", "space_group": "P6_3/mcm", "property": "electric field gradients and quadrupole couplings", "method": {"name": "r²SCAN", "program": "dft", "known_error": "In our tests on 74 crystals, none a known magnet or with a U, 83 quadrupole couplings lay typically 10% from the measured ones, but small ones can be far off, and in four salts with nearly degenerate d orbitals Fe's Mössbauer splittings were mostly 1.6 to 3 times too large."}, "notes": ["The gradients are for atoms at rest. Vzz is the tensor's principal value of largest size. A coupling is the size of eQVzz/h, for the isotope's tabulated quadrupole moment Q (Stone, IAEA, INDC(NDS)-0833, 2021). A site's number counts its element's sites in the structure's order.", "The remaining notes are on the crystal's structure and ground state.", "r²SCAN can choose the wrong magnetic order, or give one to a crystal that really has none."], "caution": "Some of these results are doubtful; see the notes after them.", "structure": {"cell": {"a": 6.619, "c": 13.132}, "sites": [["Sr", "12k", 0.3957, 0, 0.1198], ["Cr", "2a", 0, 0, 0.25], ["N", "4d", "1/3", "2/3", 0], ["N", "6g", 0.7293, 0, 0.25]], "relaxed_in": "r²SCAN", "starting_structure": "a guess, made by putting other elements into a known structure and scaling its cell"}, "values": {"sites": {"Sr": {"Vzz_1e21_V_per_m2": 8.98, "asymmetry": 0.23, "isotope": "87Sr", "quadrupole_coupling_size_MHz": 66.2, "highest_NQR_line_MHz": 11.0}, "Cr": {"Vzz_1e21_V_per_m2": -7.54, "asymmetry": 0.96, "isotope": "53Cr", "quadrupole_coupling_size_MHz": 27.3, "highest_NQR_line_MHz": 15.6}, "N1": {"Vzz_1e21_V_per_m2": -0.7, "asymmetry": 0.12, "Vzz_axis": "along c", "isotope": "14N", "quadrupole_coupling_size_MHz": 0.344, "highest_NQR_line_MHz": 0.268}, "N2": {"Vzz_1e21_V_per_m2": -2.95, "asymmetry": 0.99, "isotope": "14N", "quadrupole_coupling_size_MHz": 1.46, "highest_NQR_line_MHz": 1.45}}}, "ground_state": {"method": "r²SCAN", "program": "dft", "energy_above_hull_meV_per_atom": 92, "magnetic_order": "antiferromagnetic"}, "notes_on_the_results": {"notes": ["By Löwdin's projections, N1's p orbital along the axis of Vzz holds 1.43 electrons, and the two across it 1.40 each on average; N2's p orbital along the axis of Vzz holds 1.42 electrons, and the two across it 1.36 each on average. These counts move charge from anions to cations, so they compare only between sites with like neighbours, and to about 0.03 electron. In our tests an imbalance of under 0.2 electron followed the gradient poorly.", "The gradients are those of the magnetic state, whose order, uneven filling of the orbitals or slight distortion can give a site a gradient or an asymmetry that the structure's symmetry forbids. Where it makes a site's atoms differ, the largest is given. Vzz runs from ±0.99 to 2.95 at N2 and from +7.18 to +8.98 at Sr. An NQR line leaves out the hyperfine field of that order, which would split it.", "Where the asymmetry is near 1, Vzz's sign and axis say little.", "The remaining notes are on the crystal's structure and ground state.", "In its magnetic order, a distortion strains the crystal by up to 0.6% and shifts atoms by up to 0.09 Å, which is averaged out in the structure that is given.", "Without a U, the gap in r²SCAN of a compound with moments on an open d shell can be several times too narrow."]}, "run_times": {"this_property": ["r²SCAN single point with electric field gradients (48 atoms, 54 k-points, spin-polarised): 2.2 min on 16 vCPUs (AMD EPYC).", "r²SCAN single point (48 atoms, 54 k-points, spin-polarised): 3.7 min on 16 vCPUs (Intel Xeon).", "Together these used 95 vCPU-minutes."]}}